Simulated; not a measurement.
{"formula": "Ag3Au2Ga3", "space_group": "Cmcm", "property": "electric field gradients and quadrupole couplings", "method": {"name": "r²SCAN", "program": "dft", "known_error": "These runs use's own PAW data, which differ from the ground state's."}, "notes": ["The gradients are for atoms at rest. Vzz is the tensor's principal value of largest size. A coupling is the size of eQVzz/h, for the isotope's tabulated quadrupole moment Q (Stone, IAEA, INDC(NDS)-0833, 2021). A site's number counts its element's sites in the structure's order.", "Spin–orbit coupling is left out, which can move the gradients at and beside Au. In our tests it moved some heavy elements' by next to nothing, and Bi's in Bi₂Se₃ by over half."], "caution": "Some of these results are doubtful; see the notes after them.", "structure": {"cell": {"a": 3.091, "b": 10.553, "c": 16.988}, "sites": [["Ag", "4c", 0, 0.1268, 0.25], ["Ag", "8f", 0, 0.4735, 0.1342], ["Au", "8f", 0, 0.2585, 0.6151], ["Ga", "4c", 0, 0.8595, 0.25], ["Ga", "8f", 0, 0.1201, 0.015]], "relaxed_in": "r²SCAN", "starting_structure": "a calculated one from the Alexandria database"}, "values": {"sites": {"Ag1": {"Vzz_1e21_V_per_m2": 1.28, "asymmetry": 0.27}, "Ag2": {"Vzz_1e21_V_per_m2": -4.84, "asymmetry": 0.31}, "Au": {"Vzz_1e21_V_per_m2": 10.5, "asymmetry": 0.82, "Vzz_axis": "along a", "isotope": "197Au", "quadrupole_coupling_size_MHz": 139, "highest_NQR_line_MHz": 76.8}, "Ga1": {"Vzz_1e21_V_per_m2": 7.94, "asymmetry": 0.66, "isotope": "69Ga", "quadrupole_coupling_size_MHz": 32.8, "highest_NQR_line_MHz": 17.6}, "Ga2": {"Vzz_1e21_V_per_m2": -4.74, "asymmetry": 0.67, "isotope": "69Ga", "quadrupole_coupling_size_MHz": 19.6, "highest_NQR_line_MHz": 10.5}}}, "ground_state": {"method": "r²SCAN", "program": "dft", "energy_above_hull_meV_per_atom": 68, "magnetic_order": "none"}, "notes_on_the_results": {"notes": ["By Löwdin's projections in the DFT code, Au's d orbitals hold 9.64 electrons, and dxy + dx²−y² − (dxz + dyz)/2 − dz² is −0.06, with z along the axis of Vzz. These counts move charge from anions to cations, so they compare only between sites with like neighbours, and to about 0.03 electron. A positive imbalance makes Vzz more positive, but uneven p orbitals, which aren't counted, often outweigh it.", "The gradient at Au is less sure than the known error says. Those of linear gold(I) were 11 to 38% too small, and those of square-planar gold(III) up to 1.9 mm/s off, most of all where the measured one is near zero.", "At Ag1, Ag2, Ga1 and Ga2, a coarser mesh of k-points may change the gradient by up to a quarter, or by 0.04 × 10²¹ V/m² where it is small.", "Where the asymmetry is near 1, Vzz's sign and axis say little."]}, "run_times": {"this_property": ["r²SCAN single point with electric field gradients (16 atoms, 720 k-points): 1.7 min on 4 vCPUs (Intel Xeon).", "r²SCAN single point with electric field gradients on a coarser k-mesh as a check (16 atoms, 441 k-points): 2.0 min on 4 vCPUs (Intel Xeon).", "r²SCAN single point (16 atoms, 441 k-points): 51 s on 16 vCPUs (Intel Xeon).", "Together these used 29 vCPU-minutes."]}}